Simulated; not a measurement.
{"formula": "Pd2Au3Bi4", "space_group": "C2/m", "property": "optical response and colour of a metal", "method": {"name": "r²SCAN", "program": "dft", "known_error": "In our tests on 21 metals, its reflectance near 633 nm missed the measured one by 4 percentage points in the median, but by 19 to 28 in copper, TiN and AuAl₂, and in an earlier test by 38 in VN."}, "notes": ["The spectrum is that of independent particles, without local fields or spin–orbit coupling. The free electrons' damping isn't calculated, but taken as 0.1 eV. The transitions between bands are smeared by 0.1 eV, and their lifetimes, which would smooth peaks and dips, are left out.", "A reflectance is a flat surface's at normal incidence, and the colour is that of its mirror reflection in daylight. They and ε are means over polarisations. The film is free-standing and has that mean ε, and the sunlight is AM1.5G. The sphere is far smaller than the wavelength, and a value for a range is a mean over photon energy.", "r²SCAN puts the filled d bands of Au too high, so any transitions from them begin too low, in a true metal by some tenths of an eV.", "The lowest plasmon is taken as the first energy at which ε₁ rises through zero with an ε₂ under 2, or under 5 if that zero is sharp. The strongest peak of energy loss can lie far higher. Over 8 eV ε₁ often grazes zero, so the plasmon can be many eV wide, and another zero could have counted. Its energy hasn't been tested against measurement."], "structure": {"cell": {"a": 15.526, "b": 4.286, "c": 6.703, "beta": 110.58}, "sites": [["Pd", "4i", 0.3902, 0, 0.0449], ["Au", "2a", 0, 0, 0], ["Au", "4i", 0.0926, 0, 0.6688], ["Bi", "4i", 0.227, 0, 0.1672], ["Bi", "4i", 0.421, 0, 0.6374]], "relaxed_in": "r²SCAN", "starting_structure": "a calculated one from the Alexandria database"}, "values": {"unscreened_plasma_energy_of_free_electrons_eV": 4.58, "least_unscreened_plasma_energy_over_polarisations_eV": 3.73, "polarisation_of_plasmon_and_onset": "in the direction in which the crystal conducts best", "lowest_plasmon_eV": 11.34, "interband_onset_eV": null, "reflectance_percent": {"450 nm": 56, "550 nm": 59, "633 nm": 60, "650 nm": 60}, "permittivity_at_633_nm": {"ε1": -4.4, "ε2": 23}, "interband_ε2": {"0.5 eV": 70, "0.75 eV": 51, "1 eV": 39, "1.25 eV": 31, "1.5 eV": 30, "2 eV": 23, "3 eV": 16, "5 eV": 7.2}, "plasmonic_quality_−ε1/ε2_at_633_nm": 0.19, "colour_CIELAB": {"L*": 81, "a*": -1, "b*": 3, "C*": 3}, "sunlight_absorbed_by_an_opaque_piece_percent": 37, "daylight_through_a_10_nm_film_percent": 20, "width_of_hyperbolic_range_eV": 0.0, "absorption_of_a_small_sphere_in_water_um2_per_um3": {"400 to 700 nm": 14, "700 to 1350 nm": 4.4}, "mean_interband_ε2_from_800_to_2500_nm": 42}, "ground_state": {"method": "r²SCAN", "program": "dft", "energy_above_hull_meV_per_atom": 90, "magnetic_order": "none"}, "notes_on_the_results": {"notes": ["The free electrons' plasma energy is 4.58 eV (5.3 along b, 4.6 at 6° from c and 3.7 nearly perpendicular to the bc plane). The plasmon is given for light polarised in the direction in which the crystal conducts best. With the transitions between bands, the lowest plasmon lies at 11.34 eV, where that polarisation's ε₁ rises through zero and ε₂, with the free electrons' part, is 1.3.", "For light polarised in the direction in which the crystal conducts best, the ε₂ of the transitions between bands is already over 1 at 0.3 eV, the lowest energy that is looked at, so no onset is given. A clear window, in which it stays under 1 just above the plasmon, is looked for only where the plasmon lies under 5 eV.", "At 633 nm, by axis, ε is −7.5 + 28i nearly perpendicular to the ab plane, −6.7 + 20i along b and 1.1 + 23i at 8° from a. Depending on the polarisation, the reflectance runs from 55 to 64%, a contrast of 9 points.", "The absorption of a small sphere of it in water has no strong, clear peak between 0.5 and 5 eV, but rises to 75 μm² per μm³ by 5 eV. The sphere's plasmon needs ε₁ near −3.5 and a small ε₂.", "From 0.69 eV to 1.59 eV, ε₁ is negative for one polarisation and positive for another, and that is the widest of several such stretches. But to count as hyperbolic it has to be larger in size than ε₂ in both, and no such range is 0.05 eV wide. Within that stretch it comes nearest at 1.28 eV, where ε is −11 + 30i at 6° from c and 6.3 + 35i nearly perpendicular to the bc plane."]}, "run_times": {"this_property": ["r²SCAN single point with independent-particle optics (9 atoms, 320 k-points, 80-point k-mesh for the optics, 147 bands, k·p interpolation between the k-points): 43 s on 16 vCPUs (AMD EPYC)."]}}